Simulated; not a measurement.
{"formula": "CaCuSi4O10", "space_group": "P4/ncc", "property": "magnetic ground state among collinear orders", "method": {"name": "r²SCAN+U (U = 3 eV on Cu)", "program": "dft", "known_error": "It can choose the wrong order, or give one to a crystal that really has none, and on three antiferromagnets of divalent Cu in our tests, r²SCAN with a U made the strongest coupling 1.3 to 1.9 times the measured one. Its competing phases and elements may have used one too. Put on one zero, their energies agreed within 0.13 meV per atom in nine of ten, but about one magnetic run in fifty ended in another state."}, "notes": ["The moments are spins alone, and a site's is that within a sphere whose radius is about 0.4 of its atom's shortest bond.", "A label such as O3 counts that element's sites, in the structure's order.", "This is the lowest state found from nine collinear starts.", "In our tests on ten oxides and oxychlorides of divalent Cu, the gap in r²SCAN with a U missed measured ones by 0.4 eV on average, and was from 1.0 too narrow to 0.4 too wide."], "caution": "Some of these results are doubtful; see the notes after them.", "values": {"magnetic_order": "ferromagnetic", "kind_of_order_is_decided_in_this_method": false, "net_moment_μB_per_formula_unit": 1.0, "magnetisation_T": 0.058, "site_moments_μB": {"Cu": 0.74, "O3": 0.05}}, "structure": {"origin_choice": 2, "cell": {"a": 7.312, "c": 15.147}, "sites": [["Ca", "4b", 0.75, 0.25, 0], ["Cu", "4c", 0.25, 0.25, 0.0817], ["Si", "16g", 0.0022, 0.0734, 0.3531], ["O", "8f", 0.5392, 0.4608, 0.25], ["O", "16g", 0.0027, 0.707, 0.6258], ["O", "16g", 0.0063, 0.1485, 0.0816]], "relaxed_in": "r²SCAN+U (U = 3 eV on Cu)", "starting_structure": "a measured one from the Crystallography Open Database"}, "ground_state": {"method": "r²SCAN+U", "program": "dft", "energy_above_hull_meV_per_atom": 7}, "notes_on_the_results": {"notes": ["The lowest orders that were compared lie within 1 meV per magnetic atom of each other, so in this method the crystal would order only below about 10 K, if at all, unless other pairs of spins couple more strongly.", "The magnetic order is undecided, since the lowest states are too close to rank with confidence. One of them has opposed spins and no net moment, and the values are for another.", "The electrons with a U may settle in several states, and this is the lowest that a search found in this cell."]}}